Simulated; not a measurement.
{"material": "amorphous SiO₂/largely crystalline HfO₂ with an oxide layer of 75% Sr and 25% La", "family": "dipole layers between amorphous silica and largely crystalline hafnia", "design": {"dopant": "La", "codopant": "Sr", "share": 75}, "added_cations_1e14_per_cm2": {"La": 1.81, "Sr": 5.44}, "method": "Learned potentials made this structure. NEP89 quenched the two films, and PET-MAD relaxed them, and then, with every mass set to 25 u, melted the middle of the stack at 5000 K, held it at 3200 K for 4.5 ps, cooled it to 1400 K in 9 ps and then to 100 K, and relaxed it. r²SCAN at 500 eV (PAW, Γ point, dipole correction) then relaxed it for up to 12 steps, towards 0.12 eV/Å. Atoms tagged 0 stayed where the potentials put them, and those tagged 2 moved as one body. The undoped stacks' and crystalline oxides' values were calculated beforehand in the DFT code, with the same PAW files. A threshold shift is the vacuum step of a blank, which is the same stack with a layer of HfO₂, less this stack's.", "check_against_measurements": "This method missed its check: for six elements, differences between mean shifts were 0.32 V off, where 0.25 was allowed and predicting no change gives 0.44. That supports a large change's direction, and not its size. The other quantities are unchecked. Measured with Sr alone, in other stacks: the most negative of five caps of unknown dose (Kirsch et al., Applied Physics Letters, 2008), whose shifts were 0.25 to 0.6 V in size (Sivasubramani et al., VLSI Symposium 2007).", "limits": "There is no silicon channel, gate metal or fixed charge, and the layer was put at the interface by hand. The potentials have no explicit long-range electrostatics. PET-MAD's energies favour large dipoles more than r²SCAN's do, so it probably exaggerates differences between layers. The slab's free faces can set its gap. The melt's height is fixed by an assumed volume for each oxide, which the added thickness mostly repeats.", "note": "This is one small glass. Its step scatters from glass to glass by 0.6 to 1.2 V, depending on the layer, so only the mean of many is a prediction. A state's shares are as the DFT code divides it among the atoms, and another division would give other shares.", "zero_of_the_shifts": "The blank only adds HfO₂ to HfO₂, which should shift nothing, yet its vacuum step lies 0.26 ± 0.05 V from that of the stack with no layer, for an unknown cause. So the zero of these shifts is unsure by about that much, and those from the blank were mostly more negative than the measured ones.", "threshold_shift_of_all_cells_V": {"mean": -1.017, "standard_error": 0.077, "cells": 128, "mean_from_the_stack_with_no_layer": -0.752}, "r2SCAN": {"vacuum_step_hafnia_less_silica_eV": 1.091, "slab_gap_eV": 3.235, "highest_filled_state_shares": {"O": 0.94, "Si": 0.0, "Hf": 0.06, "Sr": 0.0, "La": 0.0}, "lowest_empty_state_shares": {"O": 0.65, "Si": 0.22, "Hf": 0.0, "Sr": 0.02, "La": 0.1}, "threshold_shift_V": -1.545, "largest_force_left_eV_per_angstrom": 0.305, "dopants": {"La": {"effective_coordination_number": 3.97, "oxygen_bond_angstrom": 2.324, "share_of_its_oxygens_on_Si": 1.0, "share_of_its_oxygens_on_Hf": 0.22}, "Sr": {"effective_coordination_number": 5.39, "oxygen_bond_angstrom": 2.542, "share_of_its_oxygens_on_Si": 0.73, "share_of_its_oxygens_on_Hf": 0.5}}, "Si_O_Si_bridges": 37, "oxygens_on_one_Si": 22, "O_O_bonds": 0}, "structure_from_the_learned_potentials": {"cell_angstrom": [10.5, 10.5, 30.0], "elements": "O O Si Si Si O O O Si O O Si O O Si O Si O Si Si O O O O O Si O Si O O O O Si O Si Si O O Si O O O O Si O O O O O O Si O O Si O O O O O O Si O Si O Si Si O O O Si Si O O O O O O O Hf O O Hf O Hf O Hf Hf O Hf O Hf Hf O O Hf O O O Hf O O O O O O Hf O O Hf O O Hf O O Hf O Hf O Hf O Hf Hf Hf O Hf O Hf O O O Hf O O O O O O O O O Hf O O Hf Sr O O Sr O La O Sr O O O La Sr Sr O O Sr", "tags": "11100011100110011011101000011110000000100010011110101111001111101011100022111121112122111221121122212221122111211111211112212211121212112211111211111111111111111", "positions_angstrom": [[4.96, 2.014, 12.359], [0.852, 2.51, 10.079], [0.409, 7.98, 10.143], [5.177, 0.056, 7.181], [10.236, 8.836, 7.567], [8.065, 0.122, 8.88], [4.375, 5.097, 14.414], [3.629, 2.367, 10.042], [6.324, 3.846, 17.882], [1.141, 4.42, 7.96], [4.697, 5.555, 6.0], [3.183, 5.624, 15.379], [8.95, 8.714, 17.202], [2.021, 5.082, 5.596], [1.091, 3.98, 6.394], [1.54, 8.502, 11.186], [6.386, 1.264, 12.575], [6.965, 6.523, 7.144], [8.813, 2.624, 14.069], [4.86, 5.217, 9.736], [1.068, 6.61, 9.488], [5.476, 10.496, 8.744], [8.057, 6.714, 9.554], [4.266, 1.364, 6.782], [8.49, 2.088, 7.151], [3.159, 6.142, 6.126], [2.283, 10.496, 5.81], [6.704, 10.323, 9.804], [9.227, 6.691, 15.343], [2.888, 3.533, 12.324], [5.08, 6.77, 10.088], [9.384, 10.019, 6.771], [2.674, 8.983, 6.324], [4.204, 9.258, 6.901], [2.622, 1.268, 6.794], [8.585, 3.684, 6.807], [8.774, 4.814, 7.988], [2.877, 6.382, 7.713], [2.171, 1.658, 9.835], [6.706, 0.15, 6.574], [2.934, 7.616, 5.442], [1.292, 8.655, 7.155], [0.015, 2.767, 18.785], [8.154, 0.487, 7.302], [1.854, 2.555, 6.216], [6.569, 8.897, 10.569], [3.2, 5.003, 9.801], [6.194, 0.188, 13.692], [5.194, 4.267, 11.025], [9.471, 7.399, 7.374], [4.12, 3.038, 11.449], [7.084, 4.106, 6.216], [7.718, 6.317, 12.272], [8.488, 8.038, 15.775], [9.353, 4.824, 10.866], [4.047, 9.076, 11.003], [10.009, 3.853, 5.961], [5.543, 4.683, 8.364], [2.546, 9.815, 13.21], [9.81, 7.473, 11.236], [8.675, 6.264, 11.013], [5.208, 7.382, 12.629], [2.668, 9.626, 11.637], [2.164, 1.002, 8.354], [5.312, 8.027, 11.177], [2.068, 5.464, 8.776], [3.851, 6.607, 16.534], [2.149, 0.507, 10.99], [10.113, 2.619, 13.065], [8.352, 6.4, 8.006], [6.032, 5.204, 6.89], [10.206, 9.215, 9.147], [9.371, 3.343, 22.913], [1.865, 10.204, 22.295], [9.406, 1.372, 20.772], [6.628, 1.191, 19.601], [1.066, 1.504, 16.208], [8.841, 9.316, 14.849], [3.308, 8.604, 22.743], [7.918, 3.67, 18.107], [7.764, 4.35, 21.028], [5.706, 7.179, 17.341], [9.95, 8.687, 24.558], [6.015, 3.835, 21.62], [1.896, 1.609, 24.22], [3.077, 1.567, 22.557], [3.533, 8.859, 18.962], [5.093, 5.777, 21.65], [4.682, 1.854, 19.02], [4.125, 3.386, 22.709], [8.682, 1.424, 22.709], [0.523, 0.056, 20.711], [8.61, 0.715, 17.647], [6.806, 4.76, 23.454], [5.972, 0.068, 21.563], [2.982, 3.126, 18.677], [9.762, 7.037, 22.672], [7.208, 7.75, 24.484], [5.933, 6.624, 23.533], [2.215, 6.579, 14.444], [9.876, 10.179, 22.418], [1.5, 3.559, 22.42], [1.977, 8.655, 24.373], [4.496, 1.505, 20.948], [5.712, 2.441, 17.258], [0.622, 6.93, 24.133], [1.719, 6.819, 22.434], [1.766, 1.696, 20.689], [2.98, 5.427, 18.34], [2.612, 5.174, 20.6], [1.888, 5.034, 24.442], [1.6, 1.658, 18.079], [0.557, 0.025, 18.63], [8.408, 4.003, 14.788], [10.048, 0.011, 16.242], [7.661, 9.03, 20.809], [8.715, 5.247, 22.674], [5.517, 3.844, 19.359], [1.082, 3.733, 20.366], [7.09, 7.358, 18.797], [0.913, 6.767, 20.28], [3.019, 5.18, 22.734], [0.508, 3.392, 24.114], [4.582, 6.843, 19.073], [8.378, 8.547, 23.079], [9.892, 1.427, 24.401], [8.843, 8.378, 19.203], [10.377, 5.104, 21.106], [6.795, 2.009, 22.167], [7.375, 10.34, 23.077], [6.011, 7.444, 20.578], [9.912, 5.218, 24.454], [6.077, 5.156, 16.982], [5.392, 8.395, 22.296], [7.419, 6.879, 22.048], [5.187, 9.314, 20.004], [3.938, 6.77, 23.795], [4.303, 0.028, 22.981], [3.304, 0.42, 18.42], [2.803, 8.433, 20.796], [8.439, 1.97, 19.072], [4.783, 8.972, 17.221], [1.091, 5.106, 18.772], [0.684, 10.277, 24.007], [3.228, 8.798, 15.285], [6.881, 0.931, 10.995], [0.023, 8.628, 20.387], [0.204, 7.968, 13.759], [2.132, 7.339, 18.576], [9.296, 2.68, 10.862], [2.384, 4.658, 16.412], [9.826, 4.955, 17.113], [0.953, 9.329, 15.593], [8.963, 1.387, 15.091], [6.878, 7.703, 15.731], [6.758, 5.639, 14.168], [1.821, 1.832, 13.708], [3.236, 5.92, 12.372], [9.68, 6.678, 19.092], [7.571, 2.375, 12.929], [6.72, 0.399, 15.985]]}, "structure_after_r2SCAN": {"cell_angstrom": [10.5, 10.5, 30.0], "elements": "O O Si Si Si O O O Si O O Si O O Si O Si O Si Si O O O O O Si O Si O O O O Si O Si Si O O Si O O O O Si O O O O O O Si O O Si O O O O O O Si O Si O Si Si O O O Si Si O O O O O O O Hf O O Hf O Hf O Hf Hf O Hf O Hf Hf O O Hf O O O Hf O O O O O O Hf O O Hf O O Hf O O Hf O Hf O Hf O Hf Hf Hf O Hf O Hf O O O Hf O O O O O O O O O Hf O O Hf Sr O O Sr O La O Sr O O O La Sr Sr O O Sr", "tags": "11100011100110011011101000011110000000100010011110101111001111101011100022111121112122111221121122212221122111211111211112212211121212112211111211111111111111111", "positions_angstrom": [[5.029, 1.975, 12.396], [0.884, 2.616, 10.05], [0.383, 7.944, 10.146], [5.177, 0.056, 7.181], [10.236, 8.836, 7.567], [8.065, 0.122, 8.88], [4.614, 5.282, 14.403], [3.64, 2.262, 10.102], [6.635, 4.397, 17.714], [1.141, 4.42, 7.96], [4.697, 5.555, 6.0], [3.487, 5.958, 15.36], [9.48, 8.922, 16.94], [2.021, 5.082, 5.596], [1.091, 3.98, 6.394], [1.554, 8.443, 11.156], [6.407, 1.166, 12.683], [6.965, 6.523, 7.144], [8.863, 2.645, 14.165], [4.85, 5.165, 9.748], [1.039, 6.584, 9.462], [5.476, 10.496, 8.744], [8.063, 6.726, 9.533], [4.266, 1.364, 6.782], [8.49, 2.088, 7.151], [3.159, 6.142, 6.126], [2.283, 10.496, 5.81], [6.708, 10.308, 9.806], [9.298, 7.002, 15.046], [2.952, 3.489, 12.367], [5.049, 6.701, 10.168], [9.384, 10.019, 6.771], [2.674, 8.983, 6.324], [4.204, 9.258, 6.901], [2.622, 1.268, 6.794], [8.585, 3.684, 6.807], [8.774, 4.814, 7.988], [2.877, 6.382, 7.713], [2.14, 1.678, 9.824], [6.706, 0.15, 6.574], [2.934, 7.616, 5.442], [1.292, 8.655, 7.155], [0.266, 3.354, 18.618], [8.154, 0.487, 7.302], [1.854, 2.555, 6.216], [6.566, 8.843, 10.468], [3.198, 4.95, 9.775], [6.084, 0.161, 13.859], [5.209, 4.18, 10.99], [9.471, 7.399, 7.374], [4.158, 2.967, 11.484], [7.084, 4.106, 6.216], [7.496, 6.458, 12.134], [8.785, 8.452, 15.526], [9.239, 4.832, 10.97], [4.015, 9.111, 10.667], [10.009, 3.853, 5.961], [5.543, 4.683, 8.364], [2.721, 9.88, 12.976], [9.794, 7.457, 11.241], [8.607, 6.304, 11.031], [5.036, 7.725, 12.619], [2.679, 9.621, 11.417], [2.164, 1.002, 8.354], [5.255, 8.082, 11.086], [2.068, 5.464, 8.776], [4.248, 7.01, 16.381], [1.961, 0.432, 10.831], [10.165, 2.509, 13.176], [8.352, 6.4, 8.006], [6.032, 5.204, 6.89], [10.206, 9.215, 9.147], [9.637, 4.05, 22.76], [2.132, 10.91, 22.141], [9.708, 2.059, 20.626], [6.86, 1.865, 19.372], [1.131, 2.068, 16.085], [9.337, 9.674, 14.626], [3.574, 9.31, 22.589], [8.198, 4.024, 17.915], [7.998, 5.133, 20.861], [5.988, 7.735, 17.24], [10.216, 9.394, 24.404], [6.297, 4.553, 21.486], [2.162, 2.315, 24.066], [3.343, 2.274, 22.403], [3.763, 9.551, 18.745], [5.346, 6.488, 21.501], [4.866, 2.583, 18.897], [4.391, 4.092, 22.555], [8.949, 2.131, 22.555], [0.85, 0.699, 20.577], [8.891, 0.642, 17.954], [7.073, 5.466, 23.3], [6.228, 0.749, 21.406], [3.179, 3.8, 18.669], [10.028, 7.744, 22.518], [7.475, 8.457, 24.331], [6.199, 7.33, 23.379], [2.538, 6.866, 14.374], [10.142, 10.885, 22.264], [1.767, 4.266, 22.266], [2.243, 9.362, 24.219], [4.764, 2.188, 20.802], [5.873, 3.091, 17.063], [0.889, 7.636, 23.979], [1.986, 7.526, 22.281], [2.033, 2.37, 20.568], [3.22, 6.07, 18.313], [2.867, 5.846, 20.452], [2.155, 5.741, 24.289], [1.852, 2.335, 17.869], [1.002, 0.618, 18.435], [8.431, 4.125, 14.572], [10.422, 0.306, 16.233], [7.898, 9.77, 20.648], [8.982, 5.954, 22.52], [5.8, 4.545, 19.149], [1.336, 4.371, 20.229], [7.345, 8.118, 18.642], [1.064, 7.428, 20.145], [3.286, 5.886, 22.58], [0.774, 4.098, 23.96], [4.85, 7.492, 18.936], [8.645, 9.253, 22.926], [10.158, 2.133, 24.248], [9.064, 9.166, 19.023], [10.63, 5.76, 20.984], [7.085, 2.704, 21.943], [7.642, 11.047, 22.924], [6.261, 8.152, 20.43], [10.178, 5.924, 24.3], [6.651, 5.762, 16.832], [5.659, 9.102, 22.142], [7.679, 7.609, 21.898], [5.436, 9.997, 19.794], [4.204, 7.477, 23.641], [4.57, 0.734, 22.827], [3.637, 1.135, 18.155], [3.068, 9.254, 20.616], [8.74, 2.366, 18.919], [5.034, 9.505, 17.001], [1.291, 5.772, 18.67], [0.95, 10.983, 23.854], [4.174, 9.043, 14.625], [6.883, 0.806, 11.088], [0.236, 9.332, 20.221], [0.697, 8.324, 13.771], [2.388, 7.978, 18.46], [9.367, 2.679, 11.021], [2.669, 5.115, 16.458], [9.905, 5.681, 17.263], [1.466, 10.024, 15.36], [8.959, 1.649, 15.42], [7.149, 8.341, 15.628], [7.028, 5.877, 14.269], [1.943, 1.727, 13.807], [3.346, 5.867, 12.394], [9.849, 7.373, 19.052], [7.655, 2.166, 13.056], [6.74, 0.758, 16.253]]}, "run_times": ["melt and quench of 2 cells with the learned potential PET-MAD, 64 runs (161 atoms): 2,054 to 5,359 s each on 4 vCPUs (AMD EPYC, Intel Xeon).", "r²SCAN relaxation, 128 runs (161 atoms): 134 to 1,491 s each on 16 vCPUs (AMD EPYC, Intel Xeon).", "HSE06 single point, 4 runs (161 atoms): 350 to 534 s each on 16 vCPUs (AMD EPYC)."]}